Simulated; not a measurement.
{"formula": "Ba2In15Bi2", "space_group": "R-3m", "property": "Bader charges", "method": {"name": "r²SCAN, with Bader's analysis of the density", "program": "our DFT code", "known_error": "In our tests on over 100 crystals, our DFT code's and VASP's mean charges of an element differed by 0.01 e in the median, and by about 0.3 e at most, in perchlorates, where our DFT code's match a calculation with all the electrons."}, "notes": ["Sites are numbered by element in the order of the structure's list, and are given only where an element's atoms differ by 0.05 e or more.", "A Bader charge is not an oxidation state: in a salt it's usually smaller, and in an alloy it also counts how the atoms share the space.", "Our own script averages the atoms' charges, and gives any maximum of the density on a bond between two like atoms of a non-metal or metalloid to those atoms.", "Electrons between the atoms, as in an electride, count as an atom's unless the density has a maximum there.", "The values leave out spin–orbit coupling."], "values": {"mean_charges_e": {"Ba": 1.27, "In": -0.12, "Bi": -0.33}, "charges_of_unlike_sites_e": {"In1": -0.03, "In2": -0.14, "In3": -0.16}, "mean_basin_volumes_Å3": {"Ba": 30.5, "In": 28.5, "Bi": 33.9}}, "structure": {"cell": {"a": 10.692, "c": 16.853}, "sites": [["Ba", "6c", 0, 0, 0.3408], ["In", "9d", 0.5, 0, 0.5], ["In", "18f", 0.2879, 0, 0], ["In", "18h", 0.1599, 0.8401, 0.4715], ["Bi", "6c", 0, 0, 0.1195]], "relaxed_in": "r²SCAN", "starting_structure": "a calculated one from the Alexandria database"}, "ground_state": {"method": "r²SCAN", "program": "our DFT code", "energy_above_hull_meV_per_atom": 105, "magnetic_order": "none"}, "run_times": {"this_property": ["Our DFT code, r²SCAN single point with Bader charges (19 atoms, 175 k-points): 20 s on 16 vCPUs (Intel Xeon)."]}}